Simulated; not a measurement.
{"step": "SiCl2CH2CHCH2* → SiClCH2CHCH2* + Cl*", "face": "CoSi(100)", "about": "Part of a network of reactions for the thermal atomic layer deposition of CoSi on itself. The slab was cut from the crystal at rev-vdW-DF2's lattice (a = 4.419 Å), and is 7.5 Å thick, with its lowest 50% of atoms held and Co and Si outermost. In rev-vdW-DF2 it had the lowest surface energy, by only 1 to 3%, of 29 endings of 6 low-index faces that aren't polar, each in its smallest cell, at chemical potentials midway between those of the film's equilibria with its two neighbouring solids. In rev-vdW-DF2's tests of this slab with Cl, CO and an adatom, a finer k-mesh than the energies' moved an energy of adsorption by up to 0.008 eV (0.5%), a wider cell (where the site was the same) by 0.005 eV (0.3%), and more held layers by 0.01 eV (0.7%), where the percentages are of those energies' mean size. The clean slab has no moment in rev-vdW-DF2, but r²SCAN+rVV10 has a magnetic state that is 20 meV an atom lower, which isn't used.", "method": "Plane-wave PAW DFT in our DFT code. rev-vdW-DF2 made the structures and vibrations, from starts that learned potentials proposed, and r²SCAN+rVV10, optB88-vdW and RPBE are single points on those structures. optB88-vdW is close kin to rev-vdW-DF2, so their agreement shows little, and RPBE has no dispersion, so it binds large fragments too weakly. A star marks what is adsorbed. Each fragment is alone in its cell on a clean face, where a film that grows is crowded and rough. Energies are electronic, with no zero-point energy unless they say so. The slab is Co48Si48, with its lowest 48 atoms held, in a cell of 1.17 nm² by 25 Å, with a dipole correction. Its k-mesh is 2×2 shifted for structures and 3×3 for energies, which are extrapolated from a Gaussian smearing of 0.2 eV. Each energy had a search for lower electronic states. rev-vdW-DF2's also tested for a magnet, and the other methods have spin only where it found one. Wavenumbers are with the slab held still, so by the reduced mass the stretch of a bond to one of its atoms is too low, by up to about half where that atom is much the lighter. Reactants and products are each at their lowest found, and apart, from runs that aren't among those timed here. Atoms count as bonded within 1.22 times the sum of their covalent radii plus 0.1 Å, and hollows of different stacking aren't told apart.", "search": "The learned potential PET-MAD began 18 scans and 40 guesses with the bonds half made, and refined the lowest, which it also tried at 24 other places. Another learned potential climbed from 32 copies of the lowest tops. DFT tried 4 of the lowest paths, and a lower one may exist. Moves between sites and conformers are taken to be faster than the step. One calculator jumped between all these structures, which is the likely cause of any warning on its trajectory's energy.", "known_errors": ["Against 15 barriers of small molecules on Ru, Rh, Ir and NiAl, derived from measurements (three are those of functionals that match molecular beams, one of them RPBE), the mean absolute error was 0.41 eV (46% of the mean size) in rev-vdW-DF2, 0.50 (55%) in r²SCAN+rVV10, 0.35 (39%) in optB88-vdW and 0.16 (18%) in RPBE. On average rev-vdW-DF2 put the 7 from the gas 0.56 eV (77%) too low, the 5 splittings on the surface 0.29 eV (31%) too low and the 3 recombinations 0.28 eV (22%) too high. In rev-vdW-DF2, 29 differences between them of over 0.2 eV (0.87 on average) were 58% off, and 86% had the right sign. So rev-vdW-DF2 missed our pass mark (0.2 eV and 25%, with differences under 50% off and 85% right in sign). RPBE met it. Trends between faces are barely tested. No measured case had a halogen, a precursor or a large ligand, or was on Mo or a silicide.", "A random 162 steps were searched again on PET-MAD alone, about three times as hard and from another seed. In rev-vdW-DF2 its top was over 0.1 eV lower (about 14% of a typical barrier) in 24, and that much higher in 11. Only 10 of the lower ones were converged saddles that lead to the products, and those were at most 0.5 eV lower.", "As a test of the program alone, VASP made r²SCAN+rVV10 single points on the same structures for 1099 steps of smaller fragments without spin. Its barriers differed from our DFT code's by a mean 0.004 eV (0.6% of their mean size), and by at most 0.03."], "outcome": "The top is a saddle that was converged on DFT's forces, with a negative curvature along its mode. DFT relaxations from its two sides gave the structures before and after it. Those could stop at 0.05 eV/Å, so either may be a shelf and no true minimum.", "top_above_the_reactants_eV": {"rev-vdW-DF2": 0.24, "r²SCAN+rVV10": 0.22, "optB88-vdW": 0.4, "RPBE": 0.55, "range": "0.33 eV, 94% of their mean size (0.18 eV without RPBE)"}, "reaction_energy_eV": {"rev-vdW-DF2": -0.04, "r²SCAN+rVV10": -0.13, "optB88-vdW": 0.13, "RPBE": 0.2, "range": "0.33 eV, 264% of their mean size (0.26 eV without RPBE)", "signs": "differ"}, "rates": {"about": "By transition-state theory, at kT/h over the highest in free energy of the top and the two sides, with no tunnelling, diffusion or count of equivalent paths. Where two fragments meet, a constant is per site, and is to be multiplied by both coverages. The adsorbate's atoms vibrate harmonically on a rigid slab, with imaginary modes and those under 50 cm⁻¹ raised to that, which understates the entropy of what is loosely bound.", "°C": [200, 300, 400], "forward": {"rev-vdW-DF2_zero_point_change_to_the_top_eV": -0.01, "rev-vdW-DF2_prefactor_over_the_top_at_300_°C_per_s": "1.5e+12", "log10_rate_constant_per_s": {"rev-vdW-DF2": [9.7, 10.2, 10.5], "r²SCAN+rVV10": [9.9, 10.3, 10.6], "optB88-vdW": [8.0, 8.8, 9.3], "RPBE": [6.4, 7.4, 8.2], "range": [3.5, 2.9, 2.4], "range_without_RPBE": [1.9, 1.5, 1.3]}}, "backward": {"rev-vdW-DF2_zero_point_change_to_the_top_eV": 0.0, "rev-vdW-DF2_prefactor_over_the_top_at_300_°C_per_s": "3.4e+12", "log10_rate_constant_per_s": {"rev-vdW-DF2": [9.5, 10.1, 10.4], "r²SCAN+rVV10": [8.8, 9.5, 9.9], "optB88-vdW": [9.7, 10.2, 10.6], "RPBE": [8.8, 9.4, 9.9], "range": [0.9, 0.8, 0.7], "range_without_RPBE": [0.9, 0.7, 0.7]}}}, "in_rev-vdW-DF2": {"apart": {"SiCl2CH2CHCH2*": "C to 1 Co (×2); Si to 1 Co", "SiClCH2CHCH2*": "C to 1 Co (×2); Si to 2 Co and 3 Si; Cl to 1 Co", "Cl*": "Cl to 1 Co and 1 Si"}, "along_the_path": {"before": {"eV_against_the_top_on_the_structures_mesh": -0.11, "parting_Si9–Cl10_Å": 2.25, "bonded": "C to 1 Co (×2); Si to 2 Co and 3 Si; Cl to 1 Co (×2)"}, "top": {"eV_against_the_top_on_the_structures_mesh": 0.0, "parting_Si9–Cl10_Å": 2.74, "bonded": "C to 1 Co (×2); Si to 2 Co and 3 Si; Cl to 1 Co (×2)"}, "after": {"eV_against_the_top_on_the_structures_mesh": -0.29, "parting_Si9–Cl10_Å": 3.5, "bonded": "C to 1 Co (×2); Si to 2 Co and 3 Si; Cl to 1 Co and 1 Si; Cl to 1 Co"}}, "at_the_top": {"bonds_to_the_slab_Å": {"C1–Co(s)": [2.07], "C4–Co(s)": [2.2], "Si9–Co(s)": [2.26, 2.29], "Si9–Si(s)": [2.73, 2.8, 2.84], "Cl10–Co(s)": [2.29], "Cl11–Co(s)": [2.58]}, "own_bonds_Å": {"C1–C4": 1.41, "C4–C6": 1.5, "C6–Si9": 1.91, "Si9–Cl11": 2.2}, "bader_charge_e": -0.37, "bader_charges_e": {"C1": -0.13, "C4": -0.09, "C6": -0.64, "Si9": 1.55, "Cl10": -0.55, "Cl11": -0.68}, "work_function_eV": {"clean": 4.79, "with_it": 4.74}, "d_band_centre_of_the_bonded_atoms_when_clean_eV": -1.12, "largest_move_of_a_slab_atom_Å": 0.24, "wavenumbers_cm-1": "91i 68 73 99 126 143 183 207 233 236 254 362 397 406 425 667 712 734 883 900 920 1025 1119 1166 1211 1354 1383 1467 2917 2966 3018 3026 3103", "structure_Å": "C1 0.00 0.00 2.09; H2 -0.30 1.03 2.33; H3 1.05 -0.23 2.28; C4 -0.96 -1.03 2.15; H5 -0.61 -2.05 2.30; C6 -2.38 -0.81 2.58; H7 -2.57 -1.34 3.53; H8 -2.59 0.26 2.76; Si9 -3.71 -1.44 1.36; Cl10 -3.34 -3.98 2.33; Cl11 -5.56 -0.82 2.37; Co(s) -0.35 -0.45 0.11; Co(s) -4.03 -0.96 -0.83; Si(s) -1.89 -1.94 -0.70; Si(s) -5.69 -2.59 -0.13; Si(s) -2.49 0.68 -0.07; Co(s) -3.52 -3.37 0.12; Co(s) -6.55 -0.43 0.02"}}, "run_times": ["a search for a fragment's poses with the learned potential PET-MAD (107 atoms): 289 s on 16 vCPUs (AMD EPYC).", "a search for a step's saddles with the learned potential PET-MAD (107 atoms): 1,175 s on 16 vCPUs (AMD EPYC).", "rev-vdW-DF2 search for a saddle and its ends in our DFT code, with the learned potential PET-MAD choosing the steps, 2 runs (107 atoms): 473 to 954 s each on 16 vCPUs (AMD EPYC).", "rev-vdW-DF2 relaxation of a slab in our DFT code (96 atoms): 26 s on 16 vCPUs (AMD EPYC).", "rev-vdW-DF2 single point on a slab in our DFT code, with a search for lower electronic states, 3 runs (96 to 107 atoms): 18 to 704 s each on 16 vCPUs (AMD EPYC).", "r²SCAN+rVV10 single point on a slab in our DFT code, with a search for lower electronic states, 2 runs (96 to 107 atoms): 173 to 271 s each on 16 vCPUs (AMD EPYC).", "optB88-vdW single point on a slab in our DFT code, with a search for lower electronic states, 2 runs (96 to 107 atoms): 42 to 90 s each on 16 vCPUs (AMD EPYC).", "RPBE single point on a slab in our DFT code, with a search for lower electronic states, 2 runs (96 to 107 atoms): 36 to 50 s each on 16 vCPUs (AMD EPYC).", "searches for saddles and their ends with a learned potential, and not DFT (107 atoms): 25 s on one shared H100.", "rev-vdW-DF2 force constants of an adsorbate by finite differences in our DFT code, 2 runs (107 atoms): 722 to 936 s each on 16 vCPUs (AMD EPYC)."]}